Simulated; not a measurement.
{"formula": "Cr3Si", "space_group": "Pm-3n", "property": "the elastic constants, and the bulk, shear and Young's moduli", "method": {"name": "small strains, starting from the crystal as relaxed in r²SCAN+D3", "program": "our DFT code", "run_in": "r²SCAN+D3", "as_run": ["Our DFT code strained the relaxed crystal, in r²SCAN+D3."], "in_general": "The cell is strained slightly along each independent direction, its atoms are relaxed, and the elastic constants are read from the stresses, in the ground state's own method and magnetic order. The moduli are Hill's means for a dense polycrystal at 0 K. They say how a perfect crystal gives at first, and nothing of when it yields or breaks. Our DFT code, VASP or ABINIT gives the forces and stresses, and our own scripts fit the constants to them. Outside our DFT code they also relax the atoms, and they correct VASP's stress for its cutoff."}, "notes": ["Our DFT code strained the relaxed crystal, in r²SCAN+D3."], "caution": "Some of these results are doubtful; see the notes after them.", "structure": {"cell": {"a": 4.474}, "sites": [["Cr", "6c", 0.25, 0, 0.5], ["Si", "2a", 0, 0, 0]], "relaxed_in": "r²SCAN+D3", "starting_structure": "a measured one from the Crystallography Open Database"}, "values": {"bulk_modulus_in_GPa": 167, "shear_modulus_in_GPa": 171, "Young's_modulus_in_GPa": 382}, "notes_on_the_results": {"notes": ["Elastic constants in GPa (atoms relaxed under strains of about 2%, averaged over magnetic domains): C₁₁ = 425, C₁₂ = 38.0, C₄₄ = 157.", "A polycrystal, by Hill's mean: bulk modulus 167 GPa, shear modulus 171 GPa, Young's modulus 382 GPa, Poisson's ratio 0.12.", "The constants are rough, as the moments change abruptly under strain."], "on_the_method": {"caveats": ["The constants are rough, as the moments change abruptly under strain."]}}, "run_times": {"this_calculation": ["Our DFT code, r²SCAN+D3 relaxation in a fixed cell for the elastic constants, 7 runs (8 atoms, 15×15×15 k-mesh, spin-polarised): from 3.2 min (3 steps) to 21 min (4 steps) on 16 vCPUs, summing to 98 min."]}}